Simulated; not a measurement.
{"material": "amorphous SiO₂/largely crystalline HfO₂ with an oxide layer of 50% Ta and 50% Zr, at 10.9×10¹⁴ cations/cm²", "family": "thinner and thicker dipole layers between amorphous silica and largely crystalline hafnia", "design": {"dopant": "Ta", "codopant": "Zr", "share": 50, "cations": 12}, "added_cations_1e14_per_cm2": {"Ta": 5.44, "Zr": 5.44}, "method": "Learned potentials made this structure. NEP89 quenched the two films, and PET-MAD relaxed them, and then, with every mass set to 25 u, melted the middle of the stack at 5000 K, held it at 3200 K for 4.5 ps, cooled it to 1400 K in 9 ps and then to 100 K, and relaxed it. r²SCAN at 500 eV (PAW, Γ point, dipole correction) then relaxed it for up to 12 steps, towards 0.12 eV/Å. Atoms tagged 0 stayed where the potentials put them, and those tagged 2 moved as one body. The undoped stacks' and crystalline oxides' values were calculated beforehand in the DFT code, with the same PAW files. A threshold shift is the vacuum step of a blank, which is the same stack with a layer of HfO₂, less this stack's. The blank's layer has as many cations as this one. What HSE06 adds to the blank is taken from a blank with eight. No cell was tested for whether bonds still join the silica to the hafnia.", "check_against_measurements": "At this dose the method failed its check. With La, Al and Y, mean shifts from the blank were 0.37 V off, where predicting no shift gives 0.29, though the three came out in the measured order. From the stack with no layer, which wasn't the check's zero, they were 0.20 V off. The measured values were interpolated or scaled from other doses, and the other elements and quantities are unchecked at this one. Measured with Ta alone, in other stacks: about +0.1 V from a cap of unknown dose (Sato et al., VLSI Symposium 2008). No measured shift was compared for Zr.", "limits": "There is no silicon channel, gate metal or fixed charge, and the layer was put at the interface by hand. The potentials have no explicit long-range electrostatics. PET-MAD's energies favour large dipoles more than r²SCAN's do, so it probably exaggerates differences between layers. The slab's free faces can set its gap. The melt's height is fixed by an assumed volume for each oxide, which the added thickness mostly repeats.", "note": "This is one small glass. Its step scatters from glass to glass by 0.6 to 1.2 V, depending on the layer, so only the mean of many is a prediction. A state's shares are as the DFT code divides it among the atoms, and another division would give other shares.", "zero_of_the_shifts": "The blank only adds HfO₂ to HfO₂, which should shift nothing, yet its vacuum step lies 0.41 ± 0.05 V from that of the stack with no layer, for an unknown cause. So the zero of these shifts is unsure by about that much, and those from the blank were mostly more negative than the measured ones. This layer's mean shift is negative from the blank and positive from the stack with no layer, so the calculation doesn't show which way it moves a threshold.", "threshold_shift_of_all_cells_V": {"mean": -0.177, "standard_error": 0.065, "cells": 128, "mean_from_the_stack_with_no_layer": 0.232}, "r2SCAN": {"vacuum_step_hafnia_less_silica_eV": -1.093, "slab_gap_eV": 3.378, "highest_filled_state_shares": {"O": 0.94, "Si": 0.0, "Hf": 0.06, "Ta": 0.0, "Zr": 0.0}, "lowest_empty_state_shares": {"O": 0.37, "Si": 0.03, "Hf": 0.0, "Ta": 0.59, "Zr": 0.02}, "threshold_shift_V": -0.763, "largest_force_left_eV_per_angstrom": 0.399, "dopants": {"Ta": {"effective_coordination_number": 4.75, "oxygen_bond_angstrom": 1.914, "share_of_its_oxygens_on_Si": 0.37, "share_of_its_oxygens_on_Hf": 0.3}, "Zr": {"effective_coordination_number": 5.3, "oxygen_bond_angstrom": 2.083, "share_of_its_oxygens_on_Si": 0.22, "share_of_its_oxygens_on_Hf": 0.48}}, "Si_O_Si_bridges": 40, "oxygens_on_one_Si": 16, "O_O_bonds": 0}, "structure_from_the_learned_potentials": {"cell_angstrom": [10.5, 10.5, 31.0], "elements": "O O Si O O Si O Si Si O O O Si O O O O O O O O O O Si O O O O O Si Si O Si Si O O O O Si O O O O Si Si O Si Si Si O O Si Si O Si O O O Si O O O Si O Si O O Si O O O Si O O Hf O O O Hf O Hf O O O O O O Hf O O Hf O O O O O Hf O Hf O Hf O Hf O Hf Hf O Hf Hf Hf O Hf O O Hf O O Hf O Hf O Hf O O O O O O O O Hf Hf O Hf O O O O Hf O Hf O O O Ta Zr O Zr O O O O O O Ta O O O O O Zr O Ta O Zr O O Zr O Ta O O O O O Ta O Zr O Ta O O O", "tags": "101110010000011110111100011001100101111000100010100000101101001000011010121221211211122112111121122211222212222121212122112212211112111222211212111111111111111111111111111111111111111", "positions_angstrom": [[10.303, 6.571, 19.726], [4.267, 9.809, 8.843], [1.998, 1.143, 11.833], [9.703, 9.453, 10.539], [0.818, 2.219, 11.425], [1.011, 0.326, 6.796], [6.202, 9.382, 6.922], [6.742, 10.461, 11.995], [4.406, 6.244, 7.264], [1.91, 1.123, 5.694], [3.037, 5.492, 7.655], [6.726, 3.792, 5.235], [10.164, 8.204, 6.683], [1.199, 6.547, 9.927], [0.37, 7.899, 12.367], [2.752, 1.571, 13.174], [7.543, 0.49, 13.282], [7.624, 4.59, 7.653], [1.886, 9.002, 10.275], [5.236, 10.142, 12.477], [3.142, 5.454, 11.52], [2.826, 0.86, 10.458], [8.337, 10.475, 7.913], [10.288, 6.881, 9.224], [7.386, 8.302, 8.962], [1.966, 4.092, 9.464], [7.359, 9.042, 11.456], [5.408, 3.419, 7.516], [9.9, 5.67, 8.218], [4.599, 8.838, 13.206], [8.186, 0.014, 14.686], [10.489, 1.35, 7.501], [3.357, 1.663, 6.221], [1.81, 5.227, 10.636], [8.288, 2.269, 6.581], [0.596, 4.875, 11.721], [8.449, 3.107, 11.653], [0.713, 0.067, 15.301], [8.354, 8.497, 10.306], [9.252, 4.658, 5.731], [2.946, 2.609, 7.502], [0.332, 9.541, 6.07], [4.355, 7.716, 12.062], [2.288, 4.052, 7.83], [7.985, 3.82, 6.263], [8.599, 2.178, 9.217], [7.563, 2.511, 10.416], [4.647, 9.438, 7.302], [2.74, 10.101, 9.407], [0.233, 6.815, 6.048], [1.908, 10.267, 8.02], [6.268, 4.406, 8.506], [8.918, 1.454, 7.819], [4.84, 5.424, 5.899], [5.052, 3.561, 16.639], [10.433, 8.205, 8.297], [8.293, 6.517, 13.701], [6.531, 3.676, 9.924], [7.622, 9.087, 7.576], [9.088, 7.032, 10.33], [4.16, 0.255, 6.449], [5.475, 5.844, 8.473], [0.628, 9.136, 11.318], [4.175, 7.852, 7.055], [10.364, 5.351, 6.686], [8.543, 8.26, 6.523], [1.026, 4.237, 6.829], [4.03, 6.226, 12.683], [3.321, 6.455, 14.112], [4.233, 2.712, 5.305], [10.479, 3.125, 14.087], [5.255, 3.833, 5.92], [5.384, 4.067, 15.171], [6.711, 0.825, 25.705], [8.53, 2.837, 21.862], [6.714, 4.324, 25.715], [1.46, 0.823, 25.706], [6.729, 3.045, 20.805], [2.755, 9.565, 25.336], [3.047, 1.718, 21.601], [9.521, 6.098, 21.512], [9.481, 2.572, 23.946], [4.924, 2.046, 19.474], [2.442, 4.565, 21.428], [10.371, 4.201, 22.103], [9.153, 7.824, 25.758], [6.759, 6.071, 23.753], [3.697, 5.576, 18.242], [7.889, 7.372, 21.72], [6.756, 9.574, 23.748], [3.3, 6.171, 21.909], [2.828, 9.5, 16.484], [2.564, 7.716, 20.779], [5.115, 7.498, 22.052], [6.76, 2.581, 23.751], [7.286, 5.613, 19.597], [1.494, 2.801, 21.484], [1.508, 6.069, 23.753], [2.758, 2.568, 25.339], [6.712, 7.826, 25.706], [9.587, 0.746, 19.998], [4.416, 7.468, 17.936], [8.007, 9.571, 25.332], [4.228, 9.567, 23.946], [0.094, 0.822, 24.232], [8.008, 2.57, 25.336], [8.111, 0.818, 21.585], [8.008, 6.071, 25.338], [2.757, 6.066, 25.341], [0.093, 7.821, 24.232], [3.901, 7.818, 25.763], [7.413, 9.449, 21.659], [3.906, 4.317, 25.765], [2.602, 6.361, 16.683], [5.342, 7.819, 24.235], [1.799, 4.962, 18.623], [4.23, 6.069, 23.952], [0.78, 10.124, 17.317], [1.46, 7.818, 25.708], [0.097, 4.322, 24.236], [5.623, 2.119, 17.047], [0.651, 8.39, 20.19], [9.152, 0.819, 25.757], [9.479, 9.573, 23.94], [0.04, 1.828, 17.408], [3.9, 0.813, 25.759], [1.51, 2.578, 23.752], [5.565, 0.703, 22.196], [7.998, 4.78, 22.029], [9.228, 9.311, 20.523], [6.422, 5.908, 21.428], [5.347, 4.321, 24.24], [5.054, 4.494, 22.178], [4.88, 2.358, 21.496], [0.155, 7.628, 22.111], [4.233, 2.571, 23.952], [1.506, 9.569, 23.749], [9.156, 4.32, 25.759], [5.342, 0.819, 24.233], [9.15, 6.041, 17.188], [4.472, 8.324, 19.805], [1.463, 4.321, 25.714], [0.993, 8.183, 18.109], [9.48, 6.071, 23.949], [7.427, 9.605, 17.615], [4.158, 0.717, 18.156], [4.476, 6.062, 20.127], [7.013, 2.627, 18.877], [0.789, 10.358, 19.389], [3.461, 3.731, 17.1], [1.051, 10.38, 12.251], [1.533, 2.541, 19.472], [8.026, 4.025, 14.564], [7.197, 9.821, 15.755], [6.727, 5.312, 14.37], [5.526, 9.948, 17.674], [3.183, 9.271, 13.932], [0.469, 4.2, 16.605], [9.346, 9.691, 17.405], [7.958, 3.77, 17.415], [9.3, 3.096, 15.956], [5.331, 8.227, 14.517], [1.559, 3.041, 17.706], [6.594, 6.245, 15.971], [3.677, 7.804, 15.709], [2.531, 1.413, 16.925], [9.172, 9.28, 14.248], [0.632, 6.281, 17.457], [6.801, 1.154, 10.887], [9.8, 7.583, 13.93], [3.465, 9.95, 19.463], [5.506, 5.497, 12.891], [7.75, 0.736, 18.75], [9.006, 2.739, 19.894], [5.577, 4.658, 17.806], [7.423, 5.886, 17.732], [6.243, 9.14, 20.152], [2.475, 0.422, 14.88], [0.28, 7.082, 15.364], [10.203, 3.358, 12.331], [7.322, 7.794, 18.014], [10.47, 1.431, 21.79], [8.744, 1.321, 15.387]]}, "structure_after_r2SCAN": {"cell_angstrom": [10.5, 10.5, 31.0], "elements": "O O Si O O Si O Si Si O O O Si O O O O O O O O O O Si O O O O O Si Si O Si Si O O O O Si O O O O Si Si O Si Si Si O O Si Si O Si O O O Si O O O Si O Si O O Si O O O Si O O Hf O O O Hf O Hf O O O O O O Hf O O Hf O O O O O Hf O Hf O Hf O Hf O Hf Hf O Hf Hf Hf O Hf O O Hf O O Hf O Hf O Hf O O O O O O O O Hf Hf O Hf O O O O Hf O Hf O O O Ta Zr O Zr O O O O O O Ta O O O O O Zr O Ta O Zr O O Zr O Ta O O O O O Ta O Zr O Ta O O O", "tags": "101110010000011110111100011001100101111000100010100000101101001000011010121221211211122112111121122211222212222121212122112212211112111222211212111111111111111111111111111111111111111", "positions_angstrom": [[10.442, 6.519, 19.278], [4.267, 9.809, 8.843], [1.869, 1.343, 11.658], [9.711, 9.473, 10.514], [0.622, 2.341, 11.348], [1.011, 0.326, 6.796], [6.202, 9.382, 6.922], [6.542, 10.441, 11.801], [4.406, 6.244, 7.264], [1.91, 1.123, 5.694], [3.037, 5.492, 7.655], [6.726, 3.792, 5.235], [10.164, 8.204, 6.683], [1.198, 6.531, 9.924], [0.505, 7.947, 12.264], [2.755, 1.668, 12.954], [7.078, 0.442, 13.22], [7.624, 4.59, 7.653], [1.943, 9.056, 10.272], [4.98, 10.092, 11.957], [3.153, 5.303, 11.453], [2.693, 1.012, 10.294], [8.337, 10.475, 7.913], [10.288, 6.881, 9.224], [7.386, 8.302, 8.962], [1.908, 4.074, 9.443], [7.328, 9.067, 11.395], [5.408, 3.419, 7.516], [9.9, 5.67, 8.218], [4.489, 8.798, 12.805], [8.028, -0.038, 14.429], [10.489, 1.35, 7.501], [3.357, 1.663, 6.221], [1.76, 5.184, 10.641], [8.288, 2.269, 6.581], [0.568, 4.898, 11.769], [8.381, 2.993, 11.633], [0.621, -0.167, 15.033], [8.358, 8.514, 10.292], [9.252, 4.658, 5.731], [2.946, 2.609, 7.502], [0.332, 9.541, 6.07], [4.355, 7.578, 11.753], [2.288, 4.052, 7.83], [7.985, 3.82, 6.263], [8.599, 2.178, 9.217], [7.528, 2.482, 10.376], [4.647, 9.438, 7.302], [2.752, 10.16, 9.386], [0.233, 6.815, 6.048], [1.908, 10.267, 8.02], [6.268, 4.406, 8.506], [8.918, 1.454, 7.819], [4.84, 5.424, 5.899], [5.128, 3.452, 16.092], [10.433, 8.205, 8.297], [8.383, 6.513, 13.262], [6.517, 3.679, 9.916], [7.622, 9.087, 7.576], [9.093, 7.049, 10.33], [4.16, 0.255, 6.449], [5.475, 5.844, 8.473], [0.662, 9.218, 11.266], [4.175, 7.852, 7.055], [10.364, 5.351, 6.686], [8.543, 8.26, 6.523], [1.026, 4.237, 6.829], [4.174, 6.112, 12.452], [3.68, 6.331, 13.964], [4.233, 2.712, 5.305], [10.745, 2.75, 13.984], [5.255, 3.833, 5.92], [5.738, 3.845, 14.663], [6.747, 0.792, 25.199], [8.542, 2.747, 21.39], [6.75, 4.292, 25.209], [1.496, 0.79, 25.2], [6.71, 2.94, 20.403], [2.791, 9.533, 24.831], [3.008, 1.581, 21.16], [9.603, 6.026, 21.034], [9.517, 2.54, 23.44], [4.851, 2.055, 18.979], [2.543, 4.44, 20.967], [10.444, 4.165, 21.606], [9.188, 7.792, 25.252], [6.795, 6.039, 23.247], [3.789, 5.522, 17.726], [7.952, 7.279, 21.158], [6.792, 9.542, 23.242], [3.386, 6.061, 21.402], [2.955, 9.55, 16.114], [2.66, 7.643, 20.296], [5.206, 7.492, 21.501], [6.796, 2.548, 23.245], [7.307, 5.331, 19.103], [1.503, 2.709, 20.976], [1.544, 6.036, 23.247], [2.794, 2.536, 24.833], [6.748, 7.793, 25.201], [9.538, 0.674, 19.454], [4.574, 7.406, 17.469], [8.043, 9.539, 24.826], [4.264, 9.535, 23.44], [0.13, 0.79, 23.726], [8.044, 2.538, 24.83], [8.108, 0.737, 21.092], [8.044, 6.039, 24.832], [2.792, 6.034, 24.835], [0.129, 7.789, 23.726], [3.937, 7.786, 25.258], [7.486, 9.367, 21.196], [3.942, 4.284, 25.259], [2.622, 6.454, 16.327], [5.378, 7.786, 23.73], [1.954, 4.899, 18.187], [4.266, 6.036, 23.447], [0.825, 10.089, 17.02], [1.495, 7.786, 25.202], [0.133, 4.289, 23.73], [5.588, 2.001, 16.58], [0.759, 8.399, 19.804], [9.188, 0.786, 25.251], [9.515, 9.54, 23.434], [0.096, 1.817, 17.022], [3.936, 0.781, 25.253], [1.546, 2.546, 23.246], [5.539, 0.676, 21.69], [8.054, 4.714, 21.546], [9.276, 9.249, 20.111], [6.498, 5.824, 20.92], [5.383, 4.288, 23.734], [5.083, 4.486, 21.681], [4.81, 2.305, 21.003], [0.2, 7.583, 21.638], [4.268, 2.539, 23.446], [1.542, 9.537, 23.244], [9.192, 4.287, 25.253], [5.378, 0.786, 23.728], [9.226, 5.928, 16.844], [4.565, 8.293, 19.348], [1.499, 4.289, 25.208], [1.058, 8.199, 17.74], [9.516, 6.039, 23.443], [7.415, 9.498, 17.471], [4.167, 0.639, 17.642], [4.554, 5.994, 19.608], [6.957, 2.67, 18.463], [0.873, 10.372, 19.08], [3.523, 3.739, 16.445], [1.041, 10.506, 12.178], [1.672, 2.498, 18.972], [8.528, 4.071, 13.992], [7.352, 9.608, 15.6], [6.966, 5.196, 13.888], [5.523, 9.818, 17.249], [3.057, 9.114, 13.545], [0.54, 4.208, 16.229], [9.367, 9.837, 17.408], [7.964, 3.7, 16.916], [9.412, 2.948, 15.685], [5.37, 8.428, 14.109], [1.684, 3.041, 17.224], [6.722, 6.149, 15.445], [3.889, 7.852, 15.435], [2.526, 1.386, 16.435], [9.052, 9.369, 13.766], [0.69, 6.261, 17.13], [6.722, 1.122, 10.713], [9.782, 7.672, 13.687], [3.538, 9.895, 19.028], [5.699, 5.443, 12.49], [7.604, 0.778, 18.379], [8.994, 2.696, 19.421], [5.626, 4.568, 17.258], [7.484, 5.774, 17.267], [6.417, 9.11, 19.561], [2.333, 0.292, 14.42], [0.208, 7.188, 15.154], [10.063, 3.448, 12.452], [7.402, 7.636, 17.673], [10.437, 1.412, 21.29], [8.614, 1.293, 15.056]]}, "run_times": ["melt and quench of 2 cells with the learned potential PET-MAD, 64 runs (183 atoms): 2,191 to 5,471 s each on 4 vCPUs (AMD EPYC, Intel Xeon).", "r²SCAN relaxation, 128 runs (183 atoms): 156 to 1,100 s each on 16 vCPUs (AMD EPYC, Intel Xeon).", "HSE06 single point, 4 runs (183 atoms): 549 to 808 s each on 16 vCPUs (AMD EPYC)."]}